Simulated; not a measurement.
{"formula": "Ca2CuAlO5", "space_group": "Ima2", "property": "phonon spectrum", "method": {"name": "harmonic phonons by finite displacements in r²SCAN", "program": "The DFT code for the forces and phonopy 4.13 for the interpolation, with our own scripts for the force constants and sums", "known_error": "In our tests on crystals that r²SCAN makes magnetic metals, the highest optical frequency at Γ, without any longitudinal shift, was typically 4% from the measured one and at worst 19% (12 crystals), but it gave a stable ferromagnet (hcp Co) a large imaginary mode in two programs."}, "notes": ["The force constants are from frozen waves at 5 distinct wavevectors, on a superlattice that is at least 10 Å across.", "The electrons are smeared by 0.15 eV, which weakens any anomaly that comes from the Fermi surface.", "The sums over the modes are given whether or not the crystal survives to each temperature, and leave out anharmonicity, thermal expansion, the electrons' part and the spins' part.", "The k-points can move a metal's low modes far: in our tests a denser mesh raised one by half in one metal, and made a large imaginary one real in another.", "The spectrum is that of this magnetic state, and weak moments that the real metal lacks could hide an instability.", "An instability that the Fermi surface causes between the calculated wavevectors could be missed, as could a weak one to a uniform strain.", "The Debye temperature is that of a Debye spectrum with the same mean frequency, and can lie far from the usual one, which rests on the sound waves.", "The dispersion's lines are in the reciprocal axes of the conventional cell, and run from Γ up to the wave that doubles the primitive cell. A point with * is interpolated, which is least sure for the lowest branches, and can make a real mode imaginary.", "Wavevectors q are in the reciprocal axes of the conventional cell. After ≡ comes the shortest equivalent one.", "The remaining notes are on the crystal's structure and ground state.", "Without a U, r²SCAN can turn an insulating oxide or halide with moments into a metal.", "r²SCAN can give a metal moments that are too large, or that the real one lacks, and can choose the wrong order."], "caution": "Some of these results are doubtful; see the notes after them.", "structure": {"cell": {"a": 14.141, "b": 5.62, "c": 5.269}, "sites": [["Ca", "8c", 0.1068, 0.034, 0], ["Cu", "4a", 0, 0, 0.4895], ["Al", "4b", 0.25, 0.5813, 0.0393], ["O", "4b", 0.25, 0.6431, 0.3729], ["O", "8c", 0.0156, 0.7456, 0.2426], ["O", "8c", 0.1451, 0.0692, 0.4675]], "relaxed_in": "r²SCAN", "starting_structure": "a calculated one from the Alexandria database"}, "values": {"has_imaginary_modes": false, "highest_frequency_cm-1": 794, "optical_frequencies_at_gamma_cm-1": [136, 151, 159, 168, 177, 183, 184, 193, 196, 205, 208, 220, 221, 226, 227, 230, 234, 273, 274, 289, 292, 305, 314, 319, 322, 325, 333, 351, 359, 363, 373, 379, 381, 387, 416, 434, 450, 455, 459, 492, 506, 565, 570, 595, 598, 709, 750, 759, 762, 769, 774], "frequencies_at_zone_boundary_cm-1": {"q = (0, 0, 1) ≡ (1, 0, 0)": [80, 88, 121, 123, 137, 145, 149, 175, 176, 177, 178, 182, 196, 199, 224, 235, 238, 240, 245, 254, 256, 256, 275, 293, 296, 312, 313, 336, 336, 339, 339, 348, 352, 370, 373, 399, 418, 430, 443, 447, 453, 462, 494, 510, 564, 570, 597, 600, 714, 750, 751, 773, 775, 789], "q = (1/2, 0, 1/2)": [93, 93, 133, 133, 152, 152, 171, 171, 181, 181, 201, 201, 213, 213, 220, 220, 243, 243, 266, 266, 283, 283, 291, 291, 301, 301, 317, 317, 320, 320, 344, 344, 359, 359, 389, 389, 400, 400, 428, 428, 477, 477, 512, 512, 574, 574, 590, 590, 726, 726, 762, 762, 792, 792], "q = (1/2, 1/2, 0)": [102, 113, 118, 125, 130, 152, 156, 159, 180, 185, 190, 197, 208, 210, 214, 219, 228, 235, 248, 255, 259, 265, 275, 285, 296, 306, 308, 313, 322, 325, 336, 342, 366, 375, 393, 399, 411, 427, 432, 450, 456, 493, 514, 514, 523, 599, 602, 607, 715, 750, 757, 764, 776, 787], "q = (0, 1/2, 1/2)": [108, 112, 136, 140, 155, 167, 168, 172, 176, 179, 182, 186, 194, 218, 229, 232, 236, 239, 249, 259, 281, 286, 292, 302, 308, 316, 324, 329, 335, 336, 338, 350, 351, 358, 365, 368, 394, 396, 408, 421, 484, 493, 495, 496, 569, 572, 587, 590, 729, 736, 754, 767, 789, 790]}, "dispersion_cm-1": {"(ζ, 0, 0)": {"ζ = 0": [0, 0, 0, 136, 151, 159, 168, 177, 183, 184, 193, 196, 205, 208, 220, 221, 226, 227, 230, 234, 273, 274, 289, 292, 305, 314, 319, 322, 325, 333, 351, 359, 363, 373, 379, 381, 387, 416, 434, 450, 455, 459, 492, 506, 565, 570, 595, 598, 709, 750, 759, 762, 769, 774], "ζ = 1/2*": [49, 52, 78, 135, 145, 148, 155, 176, 179, 188, 188, 196, 198, 201, 215, 229, 230, 231, 247, 247, 264, 269, 275, 289, 299, 313, 315, 328, 334, 336, 350, 355, 363, 364, 373, 394, 406, 417, 440, 451, 451, 461, 493, 509, 565, 570, 596, 599, 712, 750, 755, 766, 775, 780], "ζ = 1": [80, 88, 121, 123, 137, 145, 149, 175, 176, 177, 178, 182, 196, 199, 224, 235, 238, 240, 245, 254, 256, 256, 275, 293, 296, 312, 313, 336, 336, 339, 339, 348, 352, 370, 373, 399, 418, 430, 443, 447, 453, 462, 494, 510, 564, 570, 597, 600, 714, 750, 751, 773, 775, 789]}, "(0, ζ, 0)": {"ζ = 0": [0, 0, 0, 136, 151, 159, 168, 177, 183, 184, 193, 196, 205, 208, 220, 221, 226, 227, 230, 234, 273, 274, 289, 292, 305, 314, 319, 322, 325, 333, 351, 359, 363, 373, 379, 381, 387, 416, 434, 450, 455, 459, 492, 506, 565, 570, 595, 598, 709, 750, 759, 762, 769, 774], "ζ = 1/2*": [101, 112, 115, 129, 134, 153, 153, 159, 177, 178, 187, 198, 201, 214, 221, 223, 230, 236, 248, 251, 259, 269, 280, 283, 290, 299, 310, 320, 322, 324, 337, 340, 364, 378, 393, 399, 412, 422, 441, 442, 459, 494, 514, 514, 523, 600, 601, 607, 715, 750, 754, 768, 774, 788], "ζ = 1": [80, 88, 121, 123, 137, 145, 149, 175, 176, 177, 178, 182, 196, 199, 224, 235, 238, 240, 245, 254, 256, 256, 275, 293, 296, 312, 313, 336, 336, 339, 339, 348, 352, 370, 373, 399, 418, 430, 443, 447, 453, 462, 494, 510, 564, 570, 597, 600, 714, 750, 751, 773, 775, 789]}, "(0, 0, ζ)": {"ζ = 0": [0, 0, 0, 136, 151, 159, 168, 177, 183, 184, 193, 196, 205, 208, 220, 221, 226, 227, 230, 234, 273, 274, 289, 292, 305, 314, 319, 322, 325, 333, 351, 359, 363, 373, 379, 381, 387, 416, 434, 450, 455, 459, 492, 506, 565, 570, 595, 598, 709, 750, 759, 762, 769, 774], "ζ = 1/2*": [93, 93, 130, 140, 147, 156, 165, 176, 177, 181, 187, 204, 209, 220, 227, 231, 236, 240, 256, 270, 272, 290, 299, 302, 304, 306, 309, 314, 321, 322, 333, 350, 359, 366, 377, 378, 402, 418, 420, 430, 471, 482, 512, 513, 572, 576, 588, 591, 724, 728, 754, 770, 789, 794], "ζ = 1": [80, 88, 121, 123, 137, 145, 149, 175, 176, 177, 178, 182, 196, 199, 224, 235, 238, 240, 245, 254, 256, 256, 275, 293, 296, 312, 313, 336, 336, 339, 339, 348, 352, 370, 373, 399, 418, 430, 443, 447, 453, 462, 494, 510, 564, 570, 597, 600, 714, 750, 751, 773, 775, 789]}}, "density_of_states": {"bin_width_cm-1": 40, "percent_of_modes": [0, 1, 4, 7, 10, 11, 7, 10, 10, 7, 6, 3, 4, 2, 5, 1, 0, 1, 4, 6]}, "mean_frequency_cm-1": 359, "mean_frequency_by_element_cm-1": {"Ca": 222, "Cu": 256, "Al": 473, "O": 411}, "debye_temperature_of_the_mean_frequency_K": 688, "widest_gap_cm-1": 98, "branch_groups": [{"branches": 48, "range_cm-1": [0, 611], "kinetic_energy_percent": {"O": 54, "Ca": 25, "Cu": 12}}, {"branches": 6, "range_cm-1": [709, 794], "kinetic_energy_percent": {"O": 71, "Al": 28}}], "zero_point_energy_meV_per_atom": 66.7, "vibrational_free_energy_meV_per_atom": {"50 K": 67, "100 K": 66, "200 K": 58, "298 K": 43, "600 K": -40, "1000 K": -204}, "vibrational_entropy_J_per_K_mol_atoms": {"50 K": 0.6, "100 K": 3.5, "200 K": 11.3, "298 K": 18.2, "600 K": 33.2, "1000 K": 45.4}, "isochoric_heat_capacity_J_per_K_mol_atoms": {"50 K": 1.8, "100 K": 7.2, "200 K": 15.2, "298 K": 19.2, "600 K": 23.1, "1000 K": 24.3}, "isochoric_specific_heat_at_298_K_J_per_g_K": 0.688, "mean_on_site_force_constant_N_per_m": {"Ca": 133, "Cu": 291, "Al": 434, "O": 193}, "rms_displacement_along_one_axis_at_298_K_Å": {"Ca": 0.079, "Cu": 0.063, "Al": 0.065, "O": 0.084}, "rms_displacement_along_one_axis_at_0_K_Å": {"Ca": 0.047, "Cu": 0.036, "Al": 0.043, "O": 0.057}, "rms_displacement_by_axis_at_298_K_Å": {"Ca": {"a": 0.071, "b": 0.077, "c": 0.088}, "Cu": {"a": 0.075, "b": 0.056, "c": 0.055}, "Al": {"a": 0.063, "b": 0.066, "c": 0.066}, "O": {"a": 0.084, "b": 0.079, "c": 0.088}}}, "ground_state": {"method": "r²SCAN", "program": "dft", "energy_above_hull_meV_per_atom": 45, "magnetic_order": "antiferromagnetic"}, "notes_on_the_results": {"notes": ["The zone's boundary is listed only where a wave doubles the cell. The softest mode there has 48% of its kinetic energy on Ca, 32% on Cu and 20% on O, and moves the atoms mostly along c.", "It's calculated as a metal, without LO–TO splitting, so if the real crystal has a gap, the top of each band of modes may be too low.", "The forces are those of its calculated antiferromagnetic order at 0 K."]}, "run_times": {"this_property": ["r²SCAN single point, 131 runs (spin-polarised): from 20 s (18 atoms, 192 k-points) to 1.8 min (36 atoms, 96 k-points) on 16 vCPUs, summing to 2.4 h.", "phonopy, phonon spectrum and thermal properties from given force constants (18 atoms): 3 s on 4 vCPUs (AMD EPYC).", "phonopy, phonon density of states from given force constants (18 atoms): 2 s on 4 vCPUs (AMD EPYC).", "phonopy, phonon dispersion from given force constants (18 atoms): 2 s on 4 vCPUs (AMD EPYC).", "Together these used 39 vCPU-hours."]}}